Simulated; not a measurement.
{"property": "the formation energy and dipole of a step, from a vicinal face", "crystal": "fcc Rh", "terrace": "(111)", "step": "the B step (close-packed, with a triangular microfacet)", "vicinal_face": "(221)", "PBEsol_sizes_ang": {"terraces' width": 7.7, "step's period": 2.67, "step's height": 2.18}, "series": ["The B step (close-packed, with a triangular microfacet) on Rh(111), by the terraces' width", "The B step (close-packed, with a triangular microfacet) between (111) terraces, on the (221) faces of fcc crystals, by the crystal"], "method": "Plane-wave PAW DFT in VASP 6.6.1, in r²SCAN+rVV10, PBEsol, RPBE and LDA, with the dataset Rh (made for PBE), a cutoff of 400 eV and 0.3 eV of first-order Methfessel–Paxton smearing, from which the energies are extrapolated to none. In rVV10, b is 11.95. PBEsol relaxed the atoms, keeping their symmetry, until no force passed 0.010 eV/Å, with rough real-space projectors and 36 k-points in the whole zone. Each method's energy is a single point on that structure, stretched to the method's own bulk lattice, on 182 k-points in PBEsol and as dense a mesh in the others. Each slab's energy includes a small correction for the truncation of its Ewald sum. The runs have no spin. There is no spin–orbit, zero-point or thermal term. No reconstruction was tried, though some real faces and edges have one.", "definitions": "A vicinal face is a regular staircase of terraces and steps, each one layer high. The step's energy is the face's energy less that of its terraces, for each period or length of step, so it includes the steps' interaction at this spacing. The terraces' part is read from a straight line through the energies of relaxed flat slabs of 4 to 12 layers, whose single points have 1764 k-points, at as many Rh atoms for the area projected on the terrace. That fit, and the mean that gives the terrace's work function, weight the thicker slabs more. The dipole is the fall in the work function from the flat terrace's, times the face's area for each period of step and the vacuum's permittivity, and is positive with its positive end outward. Each slab was cut from the bulk crystal with a centre of inversion, so that its two faces are alike, and no atom is held. Lengths are in Å, and atoms are listed from the outermost in. Neighbours are those within 3.20 Å as cut. An atom's move and the mean change in its distances to them are from the slab as cut. Its d centre is the mean energy of its filled d states, relative to the Fermi level.", "known_errors": "This method missed our check against 13 measured step energies, some of which are free energies at high temperature. r²SCAN+rVV10's median error was 17% (PBEsol 11%, LDA 14%, RPBE 41%), within our mark of 20%, but only 61% of clearly different pairs came in the right order, where we asked for 80%. Its eight values on Cu, Ag, Pt and Pb were all within 20%, and two on TiN(100) within 31%. On Nb(110) it was five times the measured value, whose surface probably held oxygen. Its dipoles were 28% under the measured one on Cu(111), and 76% under on Pt(111). In PBEsol tests, steps' energies on Cu(111), Cu(100), Ru(0001), Mo(110) and Ir(111) stayed within ±1.5% in slabs 16 to 24 Å thick. Al's were up to 17% higher at 18 Å than at 24 Å with a denser k-mesh and wider smearing, and their dipoles were up to 3.5 times as large, or of the other sign. From 24 to 36 Å, four of Al's then stayed within ±3%, though their dipoles still moved by 10 to 28%. One on Ir(110) varied by ±9% from 18 to 30 Å, one on Pb(100) by ±10% from 18 to 24 Å, and one on Pb(111) by ±13% from 18 to 36 Å. On wide terraces of Cu and Ag, a k-mesh 1.7 times as dense each way moved them by 1 to 3%. Relaxing in each method moved those on Cu, Ru, Mo and TiN(100) by at most 0.5%. None of 13 steps found a lower structure when shaken in a cell twice as long.", "step_energy_meV_per_period": {"r²SCAN+rVV10": 503, "PBEsol": 517, "RPBE": 397, "LDA": 551}, "step_energy_meV_per_ang": {"r²SCAN+rVV10": 187.3, "PBEsol": 193.7, "RPBE": 146.0, "LDA": 207.4}, "agreement": "The methods agree on its sign, and their range is 31% of their mean.", "changes_in_PBEsol's_energy_per_period_in_numerical_checks": {"a slab about 13 Å thick in place of 18": "+9 meV (2%)", "a k-mesh about 1.25 times as coarse each way": "-1 meV (0%)", "the two flat slabs of the nearest thicknesses in place of the line through all": "-3 meV (1%)"}, "trial_with_spin": "In r²SCAN+rVV10, on the relaxation's k-mesh and begun with 1 μB on each transition-metal atom, the thinner slab kept up to 0.64 μB on an atom, and changed in energy by -11 meV for each period of step, with its terrace and all that lies beneath.", "vicinal_face's_surface_energy_J_per_m2": {"r²SCAN+rVV10": 2.889, "PBEsol": 2.74, "RPBE": 2.035, "LDA": 2.941}, "vicinal_face's_work_function_eV": {"r²SCAN+rVV10": 4.88, "PBEsol": 4.94, "RPBE": 4.65, "LDA": 5.2}, "step_dipole_debye_per_period": {"r²SCAN+rVV10": 0.201, "PBEsol": 0.196, "RPBE": 0.182, "LDA": 0.191}, "change_in_PBEsol's_dipole_on_the_thinner_slab": "-0.022 debye (11%)", "in_PBEsol": {"missing_neighbours_per_period_beyond_the_terraces'": 2.0, "estimate_from_the_terrace's_energy_and_square_roots_of_neighbour_counts_meV_per_period": 704, "fall_in_the_step's_energy_by_relaxation_meV_per_period": 92, "slab": {"face": "(221)", "atoms": {"Rh": 28}, "thickness_in_the_terrace's_layers": 8.4, "cell_ang": [[2.669, 0.0, 0.0], [0.0, 8.006, 0.0], [0.0, 0.0, 29.0]], "upper_face's_atoms_that_lack_neighbours": ["Rh at 2.00 5.94 22.87; 7 neighbours; moved by +0.00 -0.07 -0.12; bonds -2.0%; d centre -2.36 eV", "Rh at 0.67 3.77 22.29; 9 neighbours; moved by +0.00 -0.01 -0.07; bonds -1.2%; d centre -2.66 eV", "Rh at 2.00 1.58 21.69; 9 neighbours; moved by +0.00 +0.03 -0.04; bonds -0.8%; d centre -2.62 eV", "Rh at 0.67 7.36 21.15; 11 neighbours; moved by +0.00 +0.02 +0.04; bonds -0.2%; d centre -2.91 eV"]}}, "terrace's_surface_energy_J_per_m2": {"r²SCAN+rVV10": 2.615, "PBEsol": 2.445, "RPBE": 1.817, "LDA": 2.623}, "terrace's_work_function_eV": {"r²SCAN+rVV10": 5.23, "PBEsol": 5.29, "RPBE": 4.96, "LDA": 5.54}, "bulk_lattices_ang": {"r²SCAN+rVV10": {"a": 3.795}, "PBEsol": {"a": 3.774}, "RPBE": {"a": 3.848}, "LDA": {"a": 3.754}}, "doubts": ["Some of these results are doubtful; see the notes after them."], "notes_on_the_results": {"doubts": ["In r²SCAN+rVV10, spin lowers the thinner slab by 11 meV for each period of step, so that method's values, which are without spin, aren't of its lowest state. The other methods weren't tried with spin."]}, "run_times": ["r²SCAN+rVV10 fit of a bulk lattice, in VASP (1 atoms): 94 s on 16 vCPUs (AMD EPYC).", "PBEsol fit of a bulk lattice, in VASP (1 atoms): 28 s on 16 vCPUs (Intel Xeon).", "RPBE fit of a bulk lattice, in VASP (1 atoms): 28 s on 16 vCPUs (AMD EPYC).", "LDA fit of a bulk lattice, in VASP (1 atoms): 46 s on 16 vCPUs (AMD EPYC).", "PBEsol relaxation of a slab, in VASP, 11 runs (4 to 28 atoms): 37 to 492 s each on 16 vCPUs (AMD EPYC).", "r²SCAN+rVV10 single point of a slab, in VASP, 13 runs (4 to 28 atoms): 109 to 2,031 s each on 16 vCPUs (AMD EPYC, Intel Xeon).", "PBEsol single point of a slab, in VASP, 12 runs (4 to 28 atoms): 33 to 1,049 s each on 16 vCPUs (AMD EPYC, Intel Xeon).", "RPBE single point of a slab, in VASP, 10 runs (4 to 28 atoms): 57 to 786 s each on 16 vCPUs (AMD EPYC, Intel Xeon).", "LDA single point of a slab, in VASP, 10 runs (4 to 28 atoms): 38 to 830 s each on 16 vCPUs (AMD EPYC)."]}